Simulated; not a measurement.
{"formula": "Ba(AsF6)2", "space_group": "P1", "property": "Pockels effect", "method": {"name": "r²SCAN perturbation theory for χ⁽²⁾, the Raman tensors and the Born charges, and r²SCAN+rVV10 finite displacements for the vibrations at Γ, in a clamped cell at 0 K and at low optical frequency", "program": "The DFT code, with our own scripts for combining those by Veithen, Gonze and Ghosez's formula", "known_error": "In our tests on ten bulk crystals with gaps over 1.5 eV in r²SCAN, a main entry was typically 16% from the measured one and 0.6 to 1.3 times it, but three or four times off against films of AlN and GaN, and other entries were rougher."}, "notes": ["r is in Voigt's notation, with x along a and y in the plane of a and b. Symmetry gives the entries that aren't listed, and all change sign in the inverted crystal.", "Each largest value is over all polarisations of the light and directions of the field. The field's sense, which isn't given, is the one that makes r positive, and its parts' signs follow that.", "A field E changes the refractive index n by −n³rE/2.", "The electrons' and the ions' parts are given for the six largest entries only.", "The remaining notes are on the crystal's structure and ground state.", "The gap of a halide in r²SCAN+rVV10 is typically 25 to 35% too narrow, by our tests."], "caution": "The crystal's structure or ground state is in some doubt; see the notes after the results.", "structure": {"cell": {"a": 4.907, "b": 5.307, "c": 9.508, "alpha": 89.7, "beta": 104.37, "gamma": 117.48}, "sites": [["Ba", "1a", 0, 0, 0], ["As", "1a", 0.2495, 0.5433, 0.7354], ["As", "1a", 0.3627, 0.6747, 0.2629], ["F", "1a", 0.0426, 0.512, 0.0935], ["F", "1a", 0.3313, 0.8524, 0.8504], ["F", "1a", 0.1953, 0.2412, 0.6461], ["F", "1a", 0.1375, 0.4071, 0.348], ["F", "1a", 0.1862, 0.8836, 0.2862], ["F", "1a", 0.6294, 0.7476, 0.7139], ["F", "1a", 0.4489, 0.4612, 0.9035], ["F", "1a", 0.562, -0.0669, 0.1511], ["F", "1a", 0.5146, 0.4653, 0.2059], ["F", "1a", 0.676, 0.8453, 0.4116], ["F", "1a", 1.0668, 0.6446, 0.5895], ["F", "1a", 0.9018, 0.3549, 0.7907]], "relaxed_in": "r²SCAN+rVV10", "starting_structure": "a guess, made by putting other elements into another crystal's structure, and relaxing or resizing it with learned potentials"}, "values": {"largest_r_pm_per_V": 1.96, "largest_n3r_pm_per_V": 5.7, "largest_n3r_over_the_permittivity_along_the_field_pm_per_V": 1.17, "of_the_largest_r": {"light_polarised": "at θ = 75° from z and φ = 1° from x", "field": "at θ = 87° from z and φ = 89° from x", "electrons_part_pm_per_V": 0.31, "ions_part_pm_per_V": 1.65, "clamped_permittivity_along_the_field": 4.89, "vibrations_that_give_most": [{"frequency_cm-1": 85, "part_pm_per_V": 0.54, "kinetic_energy": "70% on F and 22% on Ba"}, {"frequency_cm-1": 127, "part_pm_per_V": 0.37, "kinetic_energy": "65% on F and 28% on Ba"}]}, "r_pm_per_V": {"r22": -1.87, "r12": 1.83, "r61": 1.61, "r52": 0.47, "r41": 0.43, "r32": 0.17, "r63": 0.17, "r43": -0.1, "r13": 0.08, "r23": -0.07, "r21": 0.05, "r31": 0.05, "r33": -0.03, "r11": -0.03, "r53": 0.03, "r62": 0.03, "r51": 0.01, "r42": 0.01}, "electrons_parts_pm_per_V": {"r22": -0.38, "r12": 0.26, "r61": 0.25, "r52": 0.14, "r41": 0.14, "r32": 0.02}, "ions_parts_pm_per_V": {"r22": -1.49, "r12": 1.58, "r61": 1.36, "r52": 0.33, "r41": 0.29, "r32": 0.15}, "refractive_indices_for_light_polarised": {"at θ = 42° from z and φ = 174° from x": 1.423, "at θ = 48° from z and φ = 6° from x": 1.429, "at θ = 84° from z and φ = −89° from x": 1.436}}, "ground_state": {"method": "r²SCAN+rVV10", "program": "dft", "energy_above_hull_meV_per_atom": 0, "magnetic_order": "none"}, "notes_on_the_results": {"notes": ["The electrons' response keeps r²SCAN's own gap, which is about 6.5 eV on its k-mesh, though a mesh can miss the band edges. The cell is clamped, as above its acoustic resonances, so the part that a piezoelectric strain adds is left out.", "The product n³r is largest for about the same light and field as r.", "The ratio of n³r to the clamped permittivity along the field is largest for about the same light and field as r.", "The remaining notes are on the crystal's structure and ground state.", "The crystal's relaxation moved far from the starting structure."]}, "run_times": {"this_property": ["r²SCAN DFPT Raman tensors and χ⁽²⁾ with their ground state (15 atoms, 24 k-points, 32-point k-mesh for the density and further k-points of its own for the field's response): 39 s on 16 vCPUs (Intel Xeon).", "r²SCAN+rVV10 finite-difference Γ-point phonons with their ground state (15 atoms, 60 k-points): 5.1 min on 16 vCPUs (Intel Xeon).", "r²SCAN DFPT permittivity and Born charges with their ground state (15 atoms, 60 k-points, further k-points of its own for the field's response): 21 s on 16 vCPUs (Intel Xeon).", "Together these used 97 vCPU-minutes."]}}